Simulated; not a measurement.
{"formula": "CeRu2Si2", "space_group": "I4/mmm", "property": "the elastic constants, and the bulk, shear and Young's moduli", "method": {"name": "small strains, starting from the crystal as relaxed in OFR2", "program": "VASP 6.6.1", "run_in": "OFR2", "as_run": ["VASP strained the relaxed crystal, in OFR2."], "in_general": "The cell is strained slightly along each independent direction, its atoms are relaxed, and the elastic constants are read from the stresses, in the ground state's own method and magnetic order. The moduli are Hill's means for a dense polycrystal at 0 K. They say how a perfect crystal gives at first, and nothing of when it yields or breaks. Our DFT code, VASP or ABINIT gives the forces and stresses, and our own scripts fit the constants to them. Outside our DFT code they also relax the atoms, and they correct VASP's stress for its cutoff."}, "notes": ["VASP strained the relaxed crystal, in OFR2."], "values": {"bulk_modulus_in_GPa": 156, "shear_modulus_in_GPa": 80, "Young's_modulus_in_GPa": 205}, "structure": {"cell": {"a": 4.172, "c": 9.613}, "sites": [["Ce", "2a", 0, 0, 0], ["Ru", "4d", 0, 0.5, 0.25], ["Si", "4e", 0, 0, 0.3674]], "relaxed_in": "OFR2", "starting_structure": "a measured one from the Crystallography Open Database"}, "notes_on_the_results": {"notes": ["Elastic constants in GPa (atoms relaxed under strains of about 2%, x along a and y in the plane of a and b): C₁₁ = 266, C₁₂ = 150, C₁₃ = 90.1, C₃₃ = 230, C₄₄ = 74.1, C₆₆ = 121.", "A polycrystal, by Hill's mean: bulk modulus 156 GPa, shear modulus 80.0 GPa, Young's modulus 205 GPa, Poisson's ratio 0.28."]}, "run_times": {"this_calculation": ["The learned potential PET-OMat, finite-difference Hessian to precondition DFT's relaxation, 4 runs (5 atoms): 9 to 11 s each on 4 vCPUs (AMD EPYC), summing to 40 s.", "VASP, OFR2 relaxation in a fixed cell for the elastic constants, 4 runs (5 atoms, 16×16×16 k-mesh): from 13 min (2 steps) to 51 min (3 steps) on 32 vCPUs (AMD EPYC), summing to 2.2 h.", "Together these used 70 vCPU-hours."]}}